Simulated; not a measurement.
{"material": "amorphous SiO₂/largely crystalline HfO₂ with an oxide layer of 75% Ac and 25% Ce", "family": "dipole layers between amorphous silica and largely crystalline hafnia", "design": {"dopant": "Ac", "codopant": "Ce", "share": 25}, "added_cations_1e14_per_cm2": {"Ac": 5.44, "Ce": 1.81}, "method": "Learned potentials made this structure. NEP89 quenched the two films, and PET-MAD relaxed them, and then, with every mass set to 25 u, melted the middle of the stack at 5000 K, held it at 3200 K for 4.5 ps, cooled it to 1400 K in 9 ps and then to 100 K, and relaxed it. r²SCAN at 500 eV (PAW, Γ point, dipole correction) then relaxed it for up to 12 steps, towards 0.12 eV/Å. Atoms tagged 0 stayed where the potentials put them, and those tagged 2 moved as one body. The undoped stacks' and crystalline oxides' values were calculated beforehand in the DFT code, with the same PAW files. A threshold shift is the vacuum step of a blank, which is the same stack with a layer of HfO₂, less this stack's.", "check_against_measurements": "This method missed its check: for six elements, differences between mean shifts were 0.32 V off, where 0.25 was allowed and predicting no change gives 0.44. That supports a large change's direction, and not its size. The other quantities are unchecked. No measured shift was compared for Ac. No measured shift was compared for Ce.", "limits": "There is no silicon channel, gate metal or fixed charge, and the layer was put at the interface by hand. The potentials have no explicit long-range electrostatics. PET-MAD's energies favour large dipoles more than r²SCAN's do, so it probably exaggerates differences between layers. The slab's free faces can set its gap. The melt's height is fixed by an assumed volume for each oxide, which the added thickness mostly repeats.", "note": "This is one small glass. Its step scatters from glass to glass by 0.6 to 1.2 V, depending on the layer, so only the mean of many is a prediction. A state's shares are as the DFT code divides it among the atoms, and another division would give other shares.", "zero_of_the_shifts": "The blank only adds HfO₂ to HfO₂, which should shift nothing, yet its vacuum step lies 0.26 ± 0.05 V from that of the stack with no layer, for an unknown cause. So the zero of these shifts is unsure by about that much, and those from the blank were mostly more negative than the measured ones.", "threshold_shift_of_all_cells_V": {"mean": -0.518, "standard_error": 0.067, "cells": 126, "mean_from_the_stack_with_no_layer": -0.249}, "r2SCAN": {"vacuum_step_hafnia_less_silica_eV": -2.03, "slab_gap_eV": 1.178, "highest_filled_state_shares": {"O": 0.89, "Si": 0.02, "Hf": 0.01, "Ce": 0.0, "Ac": 0.08}, "lowest_empty_state_shares": {"O": 0.05, "Si": 0.0, "Hf": 0.01, "Ce": 0.94, "Ac": 0.0}, "threshold_shift_V": 1.483, "largest_force_left_eV_per_angstrom": 0.353, "dopants": {"Ac": {"effective_coordination_number": 5.64, "oxygen_bond_angstrom": 2.521, "share_of_its_oxygens_on_Si": 0.54, "share_of_its_oxygens_on_Hf": 0.38}, "Ce": {"effective_coordination_number": 4.73, "oxygen_bond_angstrom": 2.224, "share_of_its_oxygens_on_Si": 0.25, "share_of_its_oxygens_on_Hf": 0.67}}, "Si_O_Si_bridges": 42, "oxygens_on_one_Si": 12, "O_O_bonds": 0}, "structure_from_the_learned_potentials": {"cell_angstrom": [10.5, 10.5, 30.0], "elements": "O O Si Si O O O O O Si O O O Si Si Si O O Si O Si O O Si O Si O Si O O O O O O O Si Si O Si O Si Si Si O O O Si Si O Si O O O O Si O O Si O O O O O O Si O O O O O Si O Hf O O O O Hf Hf Hf O O O O O Hf O Hf O Hf O O O O Hf Hf O O Hf O O O Hf Hf Hf O O O O Hf O O Hf O O Hf Hf O O O O O O O O Hf O Hf O O O O Hf O O O Hf Hf O Hf O O Hf O O Ce O Ac Ac O O O O O Ac Ce O O Ac O O O O Ac Ac", "tags": "010111000101001111101011001110110110000000100001010000011011101101010011221212221111212121112222121211121222112221121122122111121112122122211212111111111111111111111", "positions_angstrom": [[4.548, 9.423, 6.44], [9.638, 3.694, 9.537], [1.286, 8.733, 9.05], [0.697, 0.988, 10.067], [3.954, 8.525, 15.396], [1.38, 8.394, 14.626], [8.358, 1.677, 8.611], [8.595, 7.397, 7.904], [8.01, 4.345, 7.716], [2.191, 6.276, 12.175], [7.079, 8.586, 5.951], [9.675, 0.684, 10.537], [4.397, 6.359, 8.827], [4.321, 5.8, 7.331], [4.472, 6.911, 10.345], [5.835, 3.993, 14.498], [9.083, 8.67, 10.339], [5.523, 3.784, 12.881], [8.937, 4.58, 10.704], [0.946, 1.65, 8.593], [9.355, 7.396, 9.376], [2.76, 8.645, 8.362], [5.949, 1.271, 9.858], [5.838, 4.369, 11.395], [8.089, 6.135, 5.725], [7.242, 4.876, 6.371], [5.001, 8.375, 10.575], [4.471, 2.099, 9.92], [7.38, 4.302, 14.723], [6.336, 0.711, 5.469], [5.402, 5.913, 11.271], [2.056, 4.628, 12.193], [6.229, 2.314, 7.508], [2.894, 6.768, 10.836], [3.215, 6.014, 17.56], [0.662, 1.818, 6.982], [0.393, 9.435, 6.375], [3.767, 2.085, 8.442], [6.037, 2.273, 5.91], [2.039, 2.406, 6.406], [8.977, 3.139, 8.18], [6.831, 1.205, 8.509], [0.398, 7.171, 14.09], [0.237, 0.528, 6.076], [6.647, 10.227, 7.888], [4.456, 2.57, 5.77], [3.451, 2.866, 7.025], [9.165, 9.906, 11.421], [1.895, 8.942, 5.933], [0.852, 3.465, 12.161], [9.952, 2.892, 6.897], [6.951, 3.549, 5.399], [3.434, 4.455, 7.307], [9.718, 8.455, 5.782], [8.378, 7.651, 6.317], [4.929, 3.611, 10.289], [1.139, 2.153, 11.192], [3.227, 8.516, 6.788], [5.209, 2.736, 15.314], [0.739, 6.94, 12.489], [9.37, 7.482, 14.468], [3.613, 6.975, 6.46], [7.426, 4.145, 11.082], [3.101, 9.511, 13.104], [6.135, 9.835, 6.39], [8.884, 6.11, 10.225], [0.512, 7.299, 9.226], [9.95, 4.268, 11.94], [0.296, 9.447, 7.988], [5.799, 5.492, 6.765], [2.972, 8.305, 14.156], [1.406, 9.97, 10.172], [1.448, 10.357, 23.071], [5.283, 8.611, 22.592], [6.216, 5.204, 18.77], [0.08, 10.361, 24.544], [6.498, 6.85, 20.909], [9.285, 1.607, 24.172], [1.447, 6.857, 23.07], [9.285, 8.605, 24.174], [9.184, 1.111, 18.574], [1.662, 3.09, 17.059], [1.12, 8.563, 18.962], [2.819, 1.37, 14.777], [5.328, 6.86, 24.55], [7.627, 10.228, 18.946], [8.14, 10.357, 24.6], [7.566, 6.886, 18.996], [2.56, 1.607, 22.788], [5.225, 5.101, 20.518], [10.134, 0.812, 15.364], [8.833, 8.427, 19.209], [0.081, 6.86, 24.545], [8.14, 3.358, 24.599], [4.032, 8.606, 24.175], [6.697, 6.857, 23.076], [1.706, 0.182, 17.2], [0.033, 5.113, 22.587], [0.215, 1.563, 17.104], [7.808, 1.607, 22.788], [9.288, 3.33, 17.262], [6.371, 10.32, 20.798], [5.052, 1.592, 20.359], [1.448, 3.357, 23.071], [4.98, 8.672, 20.431], [8.139, 6.856, 24.601], [5.328, 10.359, 24.549], [7.809, 5.108, 22.787], [3.943, 3.579, 20.188], [2.318, 3.213, 19.038], [7.811, 8.606, 22.788], [5.329, 3.359, 24.55], [4.032, 5.106, 24.176], [8.981, 5.527, 19.358], [0.868, 6.856, 20.896], [4.033, 1.606, 24.177], [2.377, 10.311, 19.047], [3.869, 10.385, 20.621], [0.033, 8.611, 22.588], [5.282, 5.112, 22.593], [7.281, 10.158, 16.984], [0.08, 3.358, 24.543], [2.887, 3.358, 24.599], [1.354, 5.067, 19.059], [9.208, 3.228, 20.495], [10.177, 1.466, 20.551], [3.66, 1.541, 18.728], [6.697, 10.356, 23.077], [9.06, 10.351, 20.769], [6.396, 3.359, 20.904], [1.255, 3.325, 20.938], [2.888, 10.357, 24.599], [2.38, 6.929, 19.083], [0.033, 1.612, 22.586], [2.561, 8.607, 22.784], [1.16, 10.324, 20.876], [9.284, 5.107, 24.173], [6.696, 3.358, 23.076], [5.281, 1.612, 22.592], [10.488, 4.941, 20.524], [3.634, 8.668, 18.731], [2.887, 6.857, 24.598], [10.345, 8.736, 20.508], [2.56, 5.107, 22.786], [6.036, 10.303, 14.348], [7.826, 3.306, 18.801], [0.81, 5.78, 14.861], [5.267, 10.184, 11.992], [4.814, 0.547, 16.126], [1.08, 1.634, 19.123], [7.747, 10.081, 12.146], [3.119, 6.803, 13.452], [10.2, 9.854, 12.709], [0.899, 2.877, 13.657], [2.646, 4.008, 15.083], [1.348, 0.52, 13.725], [6.422, 1.525, 18.857], [3.882, 6.731, 20.429], [8.3, 9.773, 14.721], [3.752, 1.326, 11.089], [6.227, 8.519, 18.853], [7.615, 6.747, 17.015], [4.888, 5.226, 15.033], [5.138, 6.922, 16.663], [9.099, 5.286, 15.814]]}, "structure_after_r2SCAN": {"cell_angstrom": [10.5, 10.5, 30.0], "elements": "O O Si Si O O O O O Si O O O Si Si Si O O Si O Si O O Si O Si O Si O O O O O O O Si Si O Si O Si Si Si O O O Si Si O Si O O O O Si O O Si O O O O O O Si O O O O O Si O Hf O O O O Hf Hf Hf O O O O O Hf O Hf O Hf O O O O Hf Hf O O Hf O O O Hf Hf Hf O O O O Hf O O Hf O O Hf Hf O O O O O O O O Hf O Hf O O O O Hf O O O Hf Hf O Hf O O Hf O O Ce O Ac Ac O O O O O Ac Ce O O Ac O O O O Ac Ac", "tags": "010111000101001111101011001110110110000000100001010000011011101101010011221212221111212121112222121211121222112221121122122111121112122122211212111111111111111111111", "positions_angstrom": [[4.548, 9.423, 6.44], [9.706, 3.68, 9.505], [1.286, 8.733, 9.05], [0.669, 0.946, 10.039], [3.875, 8.067, 15.475], [1.297, 8.029, 14.588], [8.358, 1.677, 8.611], [8.595, 7.397, 7.904], [8.01, 4.345, 7.716], [2.228, 5.975, 12.199], [7.079, 8.586, 5.951], [9.646, 0.621, 10.484], [4.397, 6.359, 8.827], [4.321, 5.8, 7.331], [4.466, 6.777, 10.381], [5.903, 3.388, 14.267], [8.962, 8.638, 10.209], [5.559, 3.482, 12.658], [8.98, 4.525, 10.682], [0.946, 1.65, 8.593], [9.358, 7.342, 9.352], [2.76, 8.645, 8.362], [5.938, 1.242, 9.851], [5.878, 4.258, 11.28], [8.089, 6.135, 5.725], [7.242, 4.876, 6.371], [4.893, 8.266, 10.636], [4.461, 2.07, 9.913], [7.454, 3.086, 14.484], [6.336, 0.711, 5.469], [5.478, 5.817, 11.262], [2.083, 4.331, 12.245], [6.229, 2.314, 7.508], [2.914, 6.465, 10.855], [3.473, 5.263, 17.084], [0.662, 1.818, 6.982], [0.393, 9.435, 6.375], [3.767, 2.085, 8.442], [6.037, 2.273, 5.91], [2.039, 2.406, 6.406], [8.977, 3.139, 8.18], [6.831, 1.205, 8.509], [0.373, 6.749, 14.096], [0.237, 0.528, 6.076], [6.647, 10.227, 7.888], [4.456, 2.57, 5.77], [3.451, 2.866, 7.025], [9.087, 9.826, 11.302], [1.895, 8.942, 5.933], [0.793, 3.293, 12.24], [9.952, 2.892, 6.897], [6.951, 3.549, 5.399], [3.434, 4.455, 7.307], [9.718, 8.455, 5.782], [8.378, 7.651, 6.317], [4.948, 3.6, 10.139], [1.086, 2.004, 11.25], [3.227, 8.516, 6.788], [4.928, 2.251, 14.909], [0.764, 6.601, 12.487], [9.299, 6.903, 14.34], [3.613, 6.975, 6.46], [7.468, 4.061, 10.97], [3.108, 9.246, 13.242], [6.135, 9.835, 6.39], [8.943, 6.065, 10.24], [0.512, 7.299, 9.226], [9.924, 4.145, 11.961], [0.296, 9.447, 7.988], [5.799, 5.492, 6.765], [2.912, 7.96, 14.212], [1.399, 9.947, 10.184], [1.787, 9.199, 22.901], [5.622, 7.453, 22.422], [6.691, 3.947, 18.668], [0.419, 9.203, 24.374], [6.876, 5.687, 20.761], [9.624, 0.449, 24.001], [1.787, 5.699, 22.9], [9.624, 7.448, 24.004], [9.58, 0.077, 18.354], [2.14, 2.149, 17.04], [1.498, 7.484, 18.762], [2.508, 1.022, 14.749], [5.667, 5.702, 24.38], [8.023, 9.097, 18.74], [8.479, 9.199, 24.429], [7.931, 5.717, 18.763], [2.899, 0.449, 22.617], [5.648, 3.959, 20.354], [10.369, 0.136, 15.178], [9.208, 7.268, 19.028], [0.42, 5.702, 24.374], [8.479, 2.2, 24.428], [4.372, 7.448, 24.005], [7.036, 5.699, 22.906], [2.114, -0.778, 17.019], [0.372, 3.955, 22.416], [0.67, 0.659, 16.899], [8.147, 0.45, 22.618], [9.673, 2.391, 17.051], [6.738, 9.166, 20.654], [5.48, 0.46, 20.194], [1.787, 2.199, 22.9], [5.348, 7.542, 20.26], [8.478, 5.698, 24.43], [5.668, 9.201, 24.378], [8.148, 3.95, 22.617], [4.373, 2.422, 20.086], [2.727, 2.088, 18.972], [8.15, 7.449, 22.618], [5.668, 2.201, 24.38], [4.371, 3.949, 24.006], [9.401, 4.43, 19.204], [1.218, 5.753, 20.755], [4.372, 0.448, 24.007], [2.744, 9.218, 18.888], [4.233, 9.269, 20.458], [0.373, 7.454, 22.417], [5.621, 3.954, 22.422], [7.666, 8.897, 16.854], [0.419, 2.201, 24.372], [3.227, 2.2, 24.428], [1.886, 3.997, 18.972], [9.618, 2.122, 20.295], [10.541, 0.344, 20.362], [4.072, 0.431, 18.578], [7.036, 9.198, 22.906], [9.443, 9.225, 20.551], [6.798, 2.193, 20.778], [1.624, 2.195, 20.796], [3.227, 9.199, 24.428], [2.79, 5.87, 18.774], [0.372, 0.454, 22.415], [2.9, 7.45, 22.614], [1.522, 9.189, 20.714], [9.623, 3.949, 24.002], [7.036, 2.2, 22.906], [5.621, 0.455, 22.422], [10.905, 3.857, 20.336], [4.035, 7.615, 18.557], [3.226, 5.699, 24.427], [10.712, 7.59, 20.31], [2.899, 3.95, 22.616], [6.026, 9.691, 14.36], [8.263, 2.214, 18.59], [0.897, 5.409, 14.873], [5.256, 10.098, 11.988], [4.471, 0.05, 15.886], [1.472, 0.523, 18.976], [7.705, 10.044, 12.056], [3.154, 6.486, 13.472], [10.145, 9.534, 12.528], [0.684, 2.688, 13.721], [2.848, 3.748, 15.135], [1.281, 0.233, 13.401], [6.863, 0.411, 18.724], [4.303, 5.569, 20.117], [8.348, 9.251, 14.532], [3.723, 1.329, 11.091], [6.608, 7.36, 18.727], [7.854, 5.558, 16.837], [5.315, 4.772, 14.897], [5.534, 6.607, 16.394], [9.248, 4.246, 15.294]]}, "run_times": ["melt and quench of 2 cells with the learned potential PET-MAD, 64 runs (165 atoms): 2,107 to 7,137 s each on 4 vCPUs (AMD EPYC, Intel Xeon).", "r²SCAN relaxation, 128 runs (165 atoms): 450 to 18,720 s each on 16 vCPUs (AMD EPYC, Intel Xeon).", "HSE06 single point, 4 runs (165 atoms): 809 to 3,202 s each on 16 vCPUs (AMD EPYC, Intel Xeon)."]}